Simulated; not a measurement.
{"material": "amorphous Al₆₁Hf₁₈Si₁₄Zr₇ oxide", "nominal_atomic_percent": {"Al": 22.63, "Hf": 6.68, "O": 62.89, "Si": 5.19, "Zr": 2.6}, "how_its_cells_were_made": "The learned potential PET-MAD-S 1.6 cooled 6 melts of about 99 atoms (starting temperature 2900 to 3800 K) at 65 to 84 K/ps, with its pressure corrected to DFT's, to 45% of their starting temperature, and then to 300 K in a few ps. VASP, in r²SCAN+rVV10 without spin, then relaxed each glass's atoms and volume at 0 K. Springs kept the hot anions from pairing. So fast a quench leaves more disorder than a real glass has, and the composition may really crystallise or unmix.", "cell": "Number 5 of 6. One cell's values scatter about the glass's.", "atoms_in_the_cell": {"Al": 22, "Hf": 6, "O": 61, "Si": 5, "Zr": 3}, "structure": {"method": "A learned potential's quench, last relaxed in r²SCAN+rVV10 by our DFT code.", "cubic_cell_side_angstrom": 10.215, "positions_angstrom": {"Al": [[3.32, 3.75, 1.51], [4.43, 5.46, 5.27], [3.33, 9.76, 8.6], [8.04, 10.06, 7.67], [2.4, 5.97, 3.55], [0.93, 1.63, 1.16], [6.38, 2.9, 2.27], [4.87, 9.16, 0.88], [2.8, 0.39, 6.15], [4.69, 2.54, 7.3], [9.93, 1.99, 6.31], [6.52, 8.47, 5.67], [2.24, 8.76, 2.13], [2.38, 3.24, 5.6], [5.84, 1.33, 9.74], [0.38, 8.03, 4.58], [4.93, 7.15, 8.09], [0.61, 0.73, 8.62], [6.23, 0.77, 5.27], [4.51, 8.59, 3.83], [2.47, 7.29, 6.79], [7.84, 7.05, 7.58]], "Hf": [[0.26, 7.64, 9.05], [10.13, 6.71, 1.92], [7.54, 6.4, 3.94], [8.16, 0.08, 0.81], [6.86, 3.51, 5.32], [9.83, 3.45, 3.42]], "O": [[1.15, 7.06, 5.73], [4.04, 6.47, 6.74], [4.05, 8.22, 9.21], [1.35, 7.67, 0.72], [7.48, 9.93, 5.99], [8.67, 4.93, 5.08], [1.42, 9.39, 8.89], [8.32, 3.88, 9.52], [0.61, 5.17, 3.03], [4.44, 0.29, 10.01], [7.38, 6.6, 9.41], [1.97, 6.71, 8.47], [7.13, 0.26, 9.13], [3.81, 6.91, 4.21], [6.81, 1.61, 1.03], [6.26, 1.93, 6.57], [1.44, 7.52, 3.14], [7.18, 5.2, 7.23], [10.21, 1.5, 2.79], [1.3, 1.17, 6.84], [1.8, 1.82, 9.53], [10.08, 5.76, 0.07], [2.89, 4.66, 4.7], [2.14, 2.63, 2.14], [0.6, 3.87, 8.71], [7.86, 7.28, 5.76], [4.83, 5.87, 9.3], [6.14, 4.3, 1.12], [0.69, 3.14, 5.19], [2.92, 4.15, 10.01], [3.14, 1.73, 4.97], [9.88, 0.73, 0.13], [9.33, 0.98, 7.7], [7.9, 6.39, 1.82], [0.1, 9.73, 4.61], [8.88, 8.52, 8.07], [4.57, 2.69, 2.14], [2.02, 0.19, 1.6], [6.25, 8.0, 7.42], [9.27, 7.45, 3.59], [9.04, 8.23, 0.52], [4.9, 9.96, 2.48], [3.74, 7.95, 1.51], [2.88, 9.45, 3.8], [7.87, 3.64, 3.11], [8.86, 1.69, 4.84], [6.2, 7.88, 3.96], [5.1, 9.64, 5.25], [5.99, 5.15, 4.39], [6.57, 8.6, 0.81], [8.27, 10.09, 2.8], [2.85, 3.35, 7.41], [9.47, 6.08, 7.62], [4.95, 3.9, 6.15], [3.05, 5.45, 1.92], [6.19, 2.03, 4.01], [3.89, 0.92, 7.52], [10.18, 3.3, 1.08], [8.81, 3.3, 6.85], [5.4, 2.82, 8.93], [2.9, 8.99, 6.88]], "Si": [[8.76, 4.89, 6.77], [9.36, 0.51, 3.8], [7.6, 7.38, 0.57], [9.8, 4.17, 9.98], [2.11, 3.3, 8.87]], "Zr": [[3.41, 1.13, 2.95], [3.12, 6.48, 0.07], [6.46, 4.54, 9.5]]}}, "density": {"method": "The volume that VASP's r²SCAN+rVV10 gave after the learned potential's quench.", "known_error": "It was 4% from the measured density (root mean square) in 45 oxide glasses and dense films.", "g_per_cm3": 4.76}, "thermal_conductivity": {"method": "Calculated by the harmonic theory of Allen and Feldman, in r²SCAN+rVV10 without spin, by our plane-wave PAW DFT code. That relaxed the cell's atoms again at its volume, to 0.003 eV/Å, and found its force constants by perturbation theory, at 500 eV and Γ. They were interpolated to 4×4×4 wavevectors, with the long-ranged forces of the Born charges. A mode's diffusivity sums its couplings to the others by the heat flux, and we gave that sum's delta function a Gaussian's standard deviation of 1.5 meV, which is four spacings of the lower half of the modes. The modes have Bose–Einstein statistics, and the structure is frozen at every temperature. Anharmonicity, the long free paths of sound waves, any electrons' heat and a film's interfaces are left out.", "known_error": "It usually reads low, and it failed its check on films. For about 55 bulk oxide glasses at room temperature, it gave a median 0.8 of the measured value, and 0.65 to 1.1 for eight in ten. About a quarter of those were measured as diffusivities, which we multiplied by our own heat capacities. For 19 oxide and nitride films the median was 0.8 too, but that range was 0.5 to 1.6, and it predicted the changes between one laboratory's films no better than assuming none. In–Zn and In–Ga–Zn oxides read 0.45 to 0.75, and no oxide of Hf or Zr could be checked. Other temperatures are nearly unchecked, and the cold values can be much lower still, as Si₃N₄'s was at 100 K.", "at_300_k_w_per_m_k": 1.07, "along_x_y_and_z_at_300_k_w_per_m_k": [0.98, 1.17, 1.08], "by_temperature_w_per_m_k": {"100 K": 0.431, "150 K": 0.659, "200 K": 0.839, "250 K": 0.974, "300 K": 1.07, "400 K": 1.21, "500 K": 1.28, "600 K": 1.33}}, "dielectric_response": {"method": "Perturbation theory in r²SCAN+rVV10 by our DFT code, on a shifted 2×2×2 mesh, with the ions' part from the harmonic modes at Γ. One soft mode can dominate that part in a cell.", "known_error": "These weren't themselves checked against measurements. In 356 oxide cells both constants were a median 2% above those of a method in VASP, whose static constant erred by about 25% against measured oxides. That one was 1.6 to 1.8 times too high for five of nine films with much La or Zr, and only 0.4 to 0.6 of the four highest measured constants, those of Nb₂O₅, SrTa₂O₆, LaLuO₃ and a bismuth borate.", "electronic_dielectric_constant": 3.29, "static_dielectric_constant": 11.5, "mean_born_charges_e": {"Al": 2.92, "Hf": 4.53, "O": -2.0, "Si": 3.29, "Zr": 4.64}}, "run_times": ["r²SCAN+rVV10 relaxation, perturbation theory with a field and Allen–Feldman sums in our DFT code (97 atoms): 400 s on 16 vCPUs (AMD EPYC)."]}